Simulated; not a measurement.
{"formula": "TaO(AsO4)", "space_group": "Pnma", "property": "elastic stiffness", "method": {"name": "r²SCAN, from the stresses under strains of about 1% with the atoms relaxed, at 0 K", "program": "dft", "known_error": "In our tests of r²SCAN on semiconductors and insulators without moments, the bulk modulus was typically 6% from the measured one (167 crystals), and the shear modulus 4%, mostly too high (57)."}, "notes": ["The constants are the independent ones, in Voigt's notation, with x along a and y in the plane of a and b.", "The first three moduli are a polycrystal's, as Hill's means of Reuss's and Voigt's bounds, and they give the sound speeds and the Debye temperature. The hydrostatic bulk modulus is a single crystal's, in the limit of zero pressure. The minimum conductivity is Cahill's estimate of what vibrations alone would carry in the same solid fully disordered, at high temperature, and isn't the crystal's.", "An elastically stable crystal can still have unstable vibrations.", "The values leave out spin–orbit coupling.", "The remaining notes are on the crystal's structure and ground state.", "In a wide-gap oxide of Ti, V, Nb, Ta, Mo or W, the gap in r²SCAN is typically 0 to 15% below the measured edge of absorption, by our tests."], "caution": "The crystal's structure or ground state is in some doubt; see the notes after the results.", "values": {"bulk_modulus_GPa": 122, "shear_modulus_GPa": 44.2, "young_modulus_GPa": 118, "poisson_ratio": 0.34, "elastically_stable": true, "elastic_constants_GPa": {"C11": 225, "C12": 77.4, "C13": 85.7, "C22": 216, "C23": 87.0, "C33": 167, "C44": 71.7, "C55": 29.3, "C66": 23.4}, "density_g_per_cm3": 5.05, "hydrostatic_bulk_modulus_GPa": 121, "bulk_modulus_bounds_GPa": [121, 123], "shear_modulus_bounds_GPa": [39.7, 48.7], "universal_anisotropy_index": 1.2, "bulk_over_shear_modulus": 2.77, "young_moduli_along_x_y_z_GPa": [175, 164, 116], "linear_compressibilities_along_x_y_z_per_TPa": [2.25, 2.37, 3.6], "longitudinal_sound_speed_km_per_s": 5.99, "transverse_sound_speed_km_per_s": 2.96, "mean_sound_speed_km_per_s": 3.32, "debye_temperature_K": 394, "minimum_lattice_thermal_conductivity_W_per_m_K": 1.1}, "structure": {"cell": {"a": 11.662, "b": 5.508, "c": 6.874}, "sites": [["Ta", "4c", 0.0589, 0.25, 0.161], ["As", "4c", 0.346, 0.25, 0.9723], ["O", "4a", 0, 0, 0], ["O", "4c", 0.2049, 0.25, 0.0183], ["O", "4c", 0.4142, 0.25, 0.1866], ["O", "8d", 0.1229, 0.0008, 0.3483]], "relaxed_in": "r²SCAN", "starting_structure": "a calculated one from the Materials Project"}, "ground_state": {"method": "r²SCAN", "program": "dft", "energy_above_hull_meV_per_atom": 9, "magnetic_order": "none"}, "notes_on_the_results": {"notes": ["The remaining notes are on the crystal's structure and ground state.", "The crystal lies 9 meV per atom above another structure of this formula, one from our own calculations in space group Cmc2_1."]}, "run_times": {"this_property": ["r²SCAN relaxation in a fixed cell for the elastic constants, 5 runs (28 atoms, 48 k-points): from 57 s (3 steps) to 2.8 min (7 steps) on 4 vCPUs (Intel Xeon), summing to 8.6 min.", "r²SCAN relaxation in a fixed cell for the elastic constants, 2 runs (28 atoms, 48 k-points): 21 s (7 steps) and 30 s (8 steps) on 16 vCPUs (AMD EPYC).", "Together these used 48 vCPU-minutes."]}}